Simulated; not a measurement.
{"formula": "VPdAu2", "space_group": "P2_1/m", "property": "electric field gradients and quadrupole couplings", "method": {"name": "r²SCAN", "program": "our DFT code", "known_error": "These runs use our DFT code's usual PAW data, as the ground state did."}, "notes": ["The gradients are for atoms at rest. Vzz is the tensor's principal value of largest size. A coupling is the size of eQVzz/h, for the isotope's tabulated quadrupole moment Q (Stone, IAEA, INDC(NDS)-0833, 2021). A site's number counts its element's sites in the structure's order.", "Spin–orbit coupling is left out, which can move the gradients at and beside Au. In our tests it moved some heavy elements' by next to nothing, and Bi's in Bi₂Se₃ by over half.", "The gradients are those of the magnetic state, whose order, uneven filling of the orbitals or slight distortion can give a site a gradient or an asymmetry that the structure's symmetry forbids. Where it makes a site's atoms differ, the largest is given. An NQR line leaves out the hyperfine field of that order, which would split it.", "The remaining notes are on the crystal's structure and ground state.", "r²SCAN can give a metal moments that are too large, or that the real one lacks, and can choose the wrong order."], "caution": "Some of these results are doubtful; see the notes after them.", "structure": {"cell": {"a": 5.733, "b": 3.922, "c": 6.361, "beta": 115.46}, "sites": [["V", "2e", 0.195, 0.25, 0.1183], ["Pd", "2e", 0.69, 0.25, 0.1119], ["Au", "2e", 0.4362, 0.25, 0.6271], ["Au", "2e", 0.9433, 0.25, 0.6444]], "relaxed_in": "r²SCAN", "starting_structure": "a calculated one from the Alexandria database"}, "values": {"sites": {"V": {"Vzz_1e21_V_per_m2": 2.38, "asymmetry": 0.49, "isotope": "51V", "quadrupole_coupling_size_MHz": 2.99, "highest_NQR_line_MHz": 0.625}, "Pd": {"Vzz_1e21_V_per_m2": -3.36, "asymmetry": 0.67, "isotope": "105Pd", "quadrupole_coupling_size_MHz": 53.6, "highest_NQR_line_MHz": 15.0}, "Au1": {"Vzz_1e21_V_per_m2": -5.46, "asymmetry": 0.81, "Vzz_axis": "at 41° to its shortest bond (to Pd)", "isotope": "197Au", "quadrupole_coupling_size_MHz": 72.2, "highest_NQR_line_MHz": 39.9}, "Au2": {"Vzz_1e21_V_per_m2": -7.65, "asymmetry": 0.78, "Vzz_axis": "at 63° to its shortest bond (to V)", "isotope": "197Au", "quadrupole_coupling_size_MHz": 101, "highest_NQR_line_MHz": 55.4}}}, "ground_state": {"method": "r²SCAN", "program": "our DFT code", "energy_above_hull_meV_per_atom": null, "magnetic_order": "antiferromagnetic"}, "notes_on_the_results": {"notes": ["By Löwdin's projections in our DFT code, Au1's d orbitals hold 9.70 electrons, and dxy + dx²−y² − (dxz + dyz)/2 − dz² is 0.00, with z along the axis of Vzz; Au2's d orbitals hold 9.68 electrons, and dxy + dx²−y² − (dxz + dyz)/2 − dz² is −0.02, with z along the axis of Vzz. These counts move charge from anions to cations, so they compare only between sites with like neighbours, and to about 0.03 electron. A positive imbalance makes Vzz more positive, but uneven p orbitals, which aren't counted, often outweigh it.", "The gradient at Pd is what is left of large parts that cancel. In our repeats of gradients over 0.3 × 10²¹ V/m² that passed our other checks, our DFT code's and VASP's sizes differed by over a quarter at 3 of 36 sites of Pd.", "The gradient at Au1 and Au2 is less sure than the known error says. Those of linear gold(I) were 11 to 38% too small, and those of square-planar gold(III) up to 1.9 mm/s off, most of all where the measured one is near zero.", "At V and Pd, a coarser mesh of k-points may change the gradient by up to a quarter, or by 0.04 × 10²¹ V/m² where it is small.", "Where the asymmetry is near 1, Vzz's sign and axis say little.", "The remaining notes are on the crystal's structure and ground state.", "In its magnetic order, a distortion strains the crystal by up to 0.4%, which is averaged out in the structure that is given.", "We don't give the energy above the hull, which is in doubt."]}, "run_times": {"this_property": ["Our DFT code, r²SCAN single point with electric field gradients (16 atoms, 720 k-points, spin-polarised): 5.3 min on 16 vCPUs (Intel Xeon).", "Our DFT code, r²SCAN single point with electric field gradients on a coarser k-mesh as a check (16 atoms, 384 k-points, spin-polarised): 4.3 min on 16 vCPUs (Intel Xeon).", "Our DFT code, r²SCAN single point (16 atoms, 384 k-points, spin-polarised): 2.5 min on 16 vCPUs (AMD EPYC).", "Together these used 3.2 vCPU-hours."]}}